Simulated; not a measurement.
{"formula": "BaBiVO5", "space_group": "P-1", "property": "large polarons", "method": {"name": "r²SCAN, by Fröhlich's model and Feynman's solution of it, from the band masses, the Born charges and the vibrations at Γ", "program": "dft", "known_error": "In our tests on six simple semiconductors and halides, the electrons' coupling lay within 20% of the value that follows from measurements in five (listed by Devreese, arXiv:cond-mat/0004497) and was half of it in CuCl (whose measured phonon we took from memory), and holes, edges of d or f bands and compounds of Pb, Bi or Po weren't tested."}, "notes": ["Spin–orbit coupling is left out. Where an edge is made of the levels of Bi, other than s levels, it can change that carrier's mass severalfold, and the other values change with the mass.", "Masses are in electron masses, at the polar phonons' energy from each band edge, and α is the Fröhlich coupling. The model leaves out short-range forces, which can trap a carrier whatever its α.", "Here k is in the reciprocal vectors of the cell that is given.", "The remaining notes are on the crystal's structure and ground state.", "With spin–orbit coupling a gap in r²SCAN is usually too narrow, so it needn't be nearer the real one than the gap without."], "structure": {"cell": {"a": 6.182, "b": 7.26, "c": 7.247, "alpha": 106.83, "beta": 101.57, "gamma": 109.85}, "sites": [["Ba", "2i", 0.1899, 0.3349, 0.1258], ["Bi", "2i", 0.3939, 0.9572, 0.7473], ["V", "2i", 0.1756, 0.3571, 0.652], ["O", "2i", 0.0369, 0.1827, 0.4018], ["O", "2i", 0.0339, 0.6413, 0.2328], ["O", "2i", 0.2737, 0.9685, 0.9989], ["O", "2i", 0.3432, 0.6066, 0.6607], ["O", "2i", 0.3814, 0.2949, 0.7927]], "relaxed_in": "r²SCAN", "starting_structure": "a guess, made by putting other elements into another crystal's structure, and relaxing or resizing it with learned potentials"}, "values": {"electron_frohlich_coupling": 5.52, "electron_polaron_binding_meV": null, "electron_polaron_mass_m_e": null, "hole_frohlich_coupling": 5.25, "hole_polaron_binding_meV": 271, "hole_polaron_mass_m_e": null, "mean_longitudinal_polar_phonon_meV": 48}, "ground_state": {"method": "r²SCAN", "program": "dft", "energy_above_hull_meV_per_atom": 0, "magnetic_order": "none"}, "notes_on_the_results": {"notes": ["ε∞ is 3.98 and ε₀ is 15.1, and 1/ε∞ − 1/ε₀, as a mean over directions, is 0.182. The longitudinal polar modes that screen most lie between 23 and 111 meV. One mean stands for them only roughly.", "Electrons, at a point near k = (−0.31, 0.28, 0.16): the conductivity mass is 2.7, and α uses ⟨√m⟩² = 2.9. Summed over the polar modes, α is 5.52, and with a mean phonon of 47 meV the length √(ħ/2mω) is 5.3 Å. The polaron is bound by 288 meV, and its mass is 17. The polaron's binding and mass count as no value, since so strongly coupled a carrier may well trap itself and hop, which a large polaron's model doesn't describe.", "Holes, at the zone-boundary point k = (0.5, 0, 0): the conductivity mass is 2.4, and α uses ⟨√m⟩² = 2.6. Summed over the polar modes, α is 5.25, and with a mean phonon of 48 meV the length √(ħ/2mω) is 5.5 Å. The polaron is bound by 271 meV, and its mass is 13. With the band's anisotropy, the coupling is taken to add to the polaron's mass as α = 5.64 would in a round band. The polaron's mass counts as no value, since at so strong a coupling it rises steeply with any error in α, and the carrier may trap itself.", "The remaining notes are on the crystal's structure and ground state.", "Without spin–orbit coupling, a wide gap in r²SCAN of an oxide of Bi is typically within about 10% of the measured edge of absorption."]}, "run_times": {"this_property": ["r²SCAN DFPT Γ-point phonons, permittivity and Born charges with their ground state (16 atoms, 36 k-points, further k-points of its own for the field's response): 46 s on 16 vCPUs (Intel Xeon).", "r²SCAN single point with band energies, 2 runs (16 atoms, 36 k-points): 24 s (bands at 189 k-points) and 31 s (bands at 393 k-points) on 16 vCPUs (Intel Xeon).", "r²SCAN single point with band energies (16 atoms, 36 k-points, bands at 1 k-point): 12 s on 4 vCPUs (Intel Xeon).", "Together these used 28 vCPU-minutes."]}}